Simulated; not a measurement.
{"formula": "Zr6As2O", "space_group": "C2/m", "property": "plasma frequency and Fermi velocity", "method": {"name": "r²SCAN", "program": "The DFT code and BoltzTraP2 26.3.1", "known_error": "In our tests on 28 metals, its plasma frequencies missed the measured ones by 13% in the median and were mostly too high, most of all in the magnets Fe and FeSn, at 1.7 and 2.6 times the measured."}, "notes": ["BoltzTraP2 interpolated the bands from 896 irreducible k-points. The sums over the Fermi surface are at 300 K, without spin–orbit coupling. The plasma frequency is Drude's, unscreened. All electrons are taken to have one mean free path λ, which isn't calculated. Correlations that make electrons heavier are left out."], "structure": {"cell": {"a": 10.818, "b": 3.603, "c": 8.558, "beta": 92.08}, "sites": [["Zr", "4i", 0.0571, 0, 0.7471], ["Zr", "4i", 0.3624, 0, 0.5545], ["Zr", "4i", 0.3657, 0, 0.9565], ["As", "4i", 0.2434, 0, 0.2504], ["O", "2a", 0, 0, 0]], "relaxed_in": "r²SCAN", "starting_structure": "a calculated one, made by putting other elements into a structure from the Materials Project or the Crystallography Open Database and relaxing it with the learned potential PET-OMat"}, "values": {"plasma_frequency_eV": 2.74, "rms_fermi_velocity_1e5_m_per_s": 3.17, "resistivity_times_mean_free_path_1e-16_ohm_m2": 22.4, "lowest_plasma_frequency_eV": 1.96, "highest_plasma_frequency_eV": 3.07, "resistivity_times_mean_free_path_along_best_axis_1e-16_ohm_m2": 18.0, "resistivity_times_mean_free_path_along_worst_axis_1e-16_ohm_m2": 40.0}, "ground_state": {"method": "r²SCAN", "program": "dft", "energy_above_hull_meV_per_atom": 38, "magnetic_order": "none"}, "notes_on_the_results": {"notes": ["The plasma frequency is 3.07 eV at 4° from the normal to the ab plane, 3.05 along b and 1.96 at 4° from a, with a root mean square of 2.74. On their own k-mesh, these sums have 0.53 states per eV and atom at the Fermi level.", "The resistivity times λ is 18.0 × 10⁻¹⁶ Ω m² along b, 18.9 at 3° from the normal to the ab plane and 40.0 at 3° from a, with a harmonic mean of 22.4."]}, "run_times": {"this_property": ["r²SCAN single point with band energies, 5 runs (9 atoms, 288 k-points): from 9 s (bands at 124 k-points) to 23 s (bands at 896 k-points) on 16 vCPUs (AMD EPYC), summing to 79 s.", "BoltzTraP2, band interpolation and Boltzmann transport, 3 runs (9 atoms, 7 bands): from 4 s (124 irreducible k-points) to 5 s (896 irreducible k-points) on 4 vCPUs (AMD EPYC), summing to 13 s.", "Together these used 22 vCPU-minutes."]}}